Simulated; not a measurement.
{"formula": "MgF2", "space_group": "P4_2/mnm", "property": "an insulator's quasiparticle gap, as photoemission measures it", "method": {"name": "G₀W₀, starting from the crystal as relaxed in r²SCAN", "program": "dft", "settings": {"start": "r²SCAN"}, "as_run": ["G₀W₀ from r²SCAN, by the DFT code, on the structure that r²SCAN relaxed in the DFT code, with the screening's full dependence on frequency and without spin–orbit coupling or phonons."], "by_quantity": ["band gap, least direct gap: G₀W₀ from r²SCAN"], "in_general": "One step of many-body perturbation theory corrects a starting functional's band edges for screened exchange and correlation. Excitons, phonons and spin–orbit coupling, which usually lower absorption edges, are left out. Started from r²SCAN it averaged 0.1 eV above 24 simple solids' measured gaps, and started from HSE06 0.3, scattering by 0.2. From r²SCAN, shallow filled d levels left gaps too narrow, by 1.4 eV in CuCl and 0.5 in ZnO, probably partly because our basis is incomplete. The DFT code calculates the quasiparticle levels. Our own scripts extrapolate them in plane waves and k-points, interpolate the corrections onto the crystal's denser bands, and for heavy atoms may estimate spin–orbit coupling from its effect in r²SCAN.", "caveats": ["Leaving out phonons usually makes such a gap too wide, but G₀W₀ itself can fall short here, and the two errors then partly cancel: against measured gaps with the phonons' narrowing removed, G₀W₀ from r²SCAN was 0.3 eV too narrow in MgO and 0.9 in LiF."]}, "notes": ["G₀W₀ from r²SCAN, by the DFT code, on the structure that r²SCAN relaxed in the DFT code, with the screening's full dependence on frequency and without spin–orbit coupling or phonons.", "Leaving out phonons usually makes such a gap too wide, but G₀W₀ itself can fall short here, and the two errors then partly cancel: against measured gaps with the phonons' narrowing removed, G₀W₀ from r²SCAN was 0.3 eV too narrow in MgO and 0.9 in LiF."], "structure": {"cell": {"a": 4.622, "c": 3.047}, "sites": [["Mg", "2a", 0, 0, 0], ["F", "4f", 0.3029, 0.3029, 0]], "relaxed_in": "r²SCAN", "starting_structure": "a measured one from the Crystallography Open Database"}, "values": {"band_gap_by_G₀W₀_from_r²SCAN_in_eV": 12.57, "least_direct_gap_by_G₀W₀_from_r²SCAN_in_eV": 12.57, "excess_of_the_least_direct_gap_over_the_band_gap_by_G₀W₀_from_r²SCAN_in_eV": 0}, "notes_on_the_results": {"notes": ["Band gap by G₀W₀: 12.57 eV, direct, at Γ.", "In r²SCAN, G₀W₀'s two edge states lie 8.07 eV apart. With bare exact exchange in place of r²SCAN's exchange and correlation they would lie 19.8 eV apart, so screening takes back 7.2 eV. The quasiparticles' weights Z are 0.83 at the top and 0.90 at the bottom.", "Convergence: 128 k-points, with the screening and the empty bands cut off at 100 eV, give an unconverged 11.74 eV. Extrapolating the mesh, from 64 and 128 points, changes that by −0.01 eV. Extrapolating the basis, by runs with harder PAW files and cutoffs of up to 400 eV on a coarser mesh, and by a remainder that is fitted to higher cutoffs in small cells, changes it by +0.84 eV. The numerical error is about ±0.11 eV, mostly from the basis."], "on_the_method": {"caveats": ["The numerical error is about ±0.11 eV, mostly from the basis."], "uncertainty_of_the_calculation": {"band gap": "0.11 eV"}}}, "run_times": {"this_calculation": ["G₀W₀@r²SCAN quasiparticle energies with their ground state, 6 runs (6 atoms): from 5 s (12 k-points, 172 bands, 100 eV screening cutoff) to 7.4 min (12 k-points, 1,206 bands, 400 eV screening cutoff) on 4 vCPUs (Intel Xeon), summing to 13 min.", "r²SCAN single point with band energies (6 atoms, 128 k-points, bands at 24 k-points): 2 s on 4 vCPUs (Intel Xeon).", "Together these used 51 vCPU-minutes."]}}